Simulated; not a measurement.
{"formula": "C28H34CdN6O10", "space_group": "P-1", "property": "effective masses", "method": {"name": "r²SCAN+rVV10 without spin–orbit coupling or phonons, as the bare bands' conductivity masses, averaged over each edge's carriers at 300 K", "program": "The DFT code and BoltzTraP2 26.3.1"}, "notes": ["A carrier's mass is the harmonic mean over directions.", "The distance to the next band is the least at one k-point, among the states within 0.1 eV of the edge.", "A density-of-states mass gives the effective density of states at 300 K, and can lie under the conductivity mass where a band isn't parabolic.", "Values are capped at 50 mₑ. A heavier mass is only rough, and the interpolation's noise can make it far too light.", "Coordinates of k are in the reciprocal axes of the conventional cell.", "The remaining notes are on the crystal's structure and ground state.", "The gap in r²SCAN+rVV10 is typically 20 to 30% too narrow, by our tests."], "caution": "Some of these results are doubtful; see the notes after them.", "values": {"electron_mass_mₑ": 23, "electron_masses_by_direction_mₑ": {"at 3° from the normal to the ac plane": 12, "at 20° from [101]": 29, "at 26° from [10−1]": "over 50"}, "electron_density_of_states_mass_mₑ": 11, "effective_density_of_conduction_states_at_300_K_per_cm3": 9.6e+20, "conduction_bottom_at": "near k = (0.37, 0.46, 0.27)", "distance_to_the_next_conduction_band_eV": 0.07, "hole_mass_mₑ": 16, "hole_masses_by_direction_mₑ": {"at 5° from [101]": 7.6, "at 13° from the normal to the ac plane": 21, "at 26° from the normal to the bc plane": "over 50"}, "hole_density_of_states_mass_mₑ": 13, "effective_density_of_valence_states_at_300_K_per_cm3": 1.2e+21, "valence_top_at": "zone-boundary point k = (0, 0, 0.5)", "distance_to_the_next_valence_band_eV": 0.02}, "structure": {"cell": {"a": 5.626, "b": 9.519, "c": 13.87, "alpha": 75.02, "beta": 89.6, "gamma": 84.14}, "sites": [["N", "2i", 0.109, 0.8123, 0.139], ["N", "2i", 0.2655, 0.4383, 0.3729], ["N", "2i", 0.3643, 0.9763, 0.3919], ["H", "2i", 0.0165, 0.7648, 0.7266], ["H", "2i", 0.0713, 0.0776, 0.683], ["H", "2i", 0.0779, 0.3073, 0.5445], ["H", "2i", 0.1257, 0.4908, 0.7332], ["H", "2i", 0.13, 0.1261, 0.3617], ["H", "2i", 0.1438, 0.3632, 0.3752], ["H", "2i", 0.2111, 0.2696, 0.874], ["H", "2i", 0.2084, 0.4587, 0.1232], ["H", "2i", 0.197, 0.8381, 0.5068], ["H", "2i", 0.2268, 0.8605, 0.8835], ["H", "2i", 0.2849, 0.4813, 0.94], ["H", "2i", 0.4357, 0.8772, 0.1667], ["H", "2i", 0.4362, 0.9019, 0.7179], ["H", "2i", 0.4685, 0.8926, 0.9298], ["H", "2i", 0.4562, 0.3261, 0.1536], ["H", "2i", 0.4611, 0.647, 0.0263], ["H", "2i", 0.4503, 0.3376, 0.692], ["Cd", "1a", 0, 0, 0], ["C", "2i", 0.0037, 0.5879, 0.2458], ["C", "2i", 0.0445, 0.289, 0.8317], ["C", "2i", 0.154, 0.2548, 0.0955], ["C", "2i", 0.223, 0.5653, 0.2978], ["C", "2i", 0.2292, 0.1005, 0.6389], ["C", "2i", 0.233, 0.2267, 0.5621], ["C", "2i", 0.3158, 0.7928, 0.1904], ["C", "2i", 0.3136, 0.3733, 0.0973], ["C", "2i", 0.3598, 0.8536, 0.4647], ["C", "2i", 0.3805, 0.6729, 0.2697], ["C", "2i", 0.426, 0.4384, 0.9972], ["C", "2i", 0.4339, 0.0023, 0.6588], ["C", "2i", 0.4435, 0.2509, 0.5096], ["C", "2i", 0.469, 0.3873, 0.4303], ["O", "2i", 0.0131, 0.2143, 0.3451], ["O", "2i", 0.044, 0.7439, 0.8619], ["O", "2i", 0.2311, 0.1589, 0.0504], ["O", "2i", 0.3087, 0.9369, 0.9031], ["O", "2i", 0.3452, 0.5542, 0.58]], "relaxed_in": "r²SCAN+rVV10", "starting_structure": "a measured one from the Crystallography Open Database"}, "ground_state": {"method": "r²SCAN+rVV10", "program": "dft", "energy_above_hull_meV_per_atom": 151, "magnetic_order": "none"}, "notes_on_the_results": {"notes": ["Electrons, whose edge lies at a point near k = (0.37, 0.46, 0.27): 12.5 mₑ at 3° from the normal to the ac plane, 29.0 at 20° from [101] and 56 at 26° from [10−1], with a harmonic mean of 22.6. Their density-of-states mass, with all bands and valleys, is 11.3 mₑ. At the edge's own wavevector, the next band lies 0.18 eV higher. Among the states within 0.1 eV of the edge, that vertical distance falls to about 0.07 eV.", "Holes, whose edge lies at the zone-boundary point k = (0, 0, 0.5): 7.64 mₑ at 5° from [101], 21.4 at 13° from the normal to the ac plane and 94 at 26° from the normal to the bc plane, with a harmonic mean of 15.9. Their density-of-states mass, with all bands and valleys, is 13.0 mₑ. At the edge's own wavevector, the next band lies 0.10 eV lower. Among the states within 0.1 eV of the edge, that vertical distance falls to about 0.02 eV.", "HSE06 puts the valence top at zone-boundary point k = (0.5, 0.5, 0.5), so the holes' masses may differ from these."], "on_the_method": {"known_error": "We have no test on bands as narrow as its electrons' and holes', whose masses depend strongly on the functional, and whose real carriers often hop as small polarons."}}, "run_times": {"this_property": ["r²SCAN+rVV10 single point with band energies, 6 runs (79 atoms, 16 k-points): from 12 s (bands at 1 k-point) to 2.4 min (bands at 320 k-points) on 16 vCPUs (AMD EPYC), summing to 6.7 min.", "BoltzTraP2, band interpolation and Boltzmann transport (79 atoms, 10 bands, 303 irreducible k-points): 7 s on 4 vCPUs (AMD EPYC).", "Together these used 1.8 vCPU-hours."]}}